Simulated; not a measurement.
{"formula": "Sc4Pd2Pt", "space_group": "R-3m", "property": "orbital make-up of the electronic states", "method": {"name": "r²SCAN, with Löwdin's projections of the states", "program": "our DFT code", "known_error": "In our tests on 61 crystals, our DFT code and VASP agreed within 0.05 eV on a centre and 1 point on a share nine times in ten, but another choice of orbitals often changes a share by 10 to 60% of itself, and typically moves a centre by 0.1 eV, or by 0.3 for an early metal's d and 0.7 for a metal's p."}, "notes": ["Our DFT code projects the states on free atoms' orbitals, made orthogonal by Löwdin's method, and our own script averages over energy, so counts and shares are approximate.", "A shell's centre is the mean energy of the middle 80% of its filled states, over all its element's atoms, and its marks are the means around their 10% and 90% points. Its count includes its share of the bonds, so a formally empty shell has one too.", "Energies are from the Fermi level, and states are counted down to −12 eV, or −17 for Sc 3d. A shell may have gaps between its marks, so its centre is a mean and needn't be a level. Weight in a distant band can pull a mark far out, and the centre too.", "Densities of states are of both spins, and are converged to about 5%, except beside narrow peaks and in dips. Those at the Fermi level are averaged over about 0.1 eV, so beside a steep edge they take in its tail.", "The rest of the states lies in shells that aren't named, such as most elements' outer s, or in no orbital, as between the atoms. Most metals' empty p shells aren't projected on, so their neighbours' counts and shares take in part of that weight.", "The d shell of Sc is wide enough to take in part of the neighbours' states, so its weight in the filled states and at the Fermi level can be too high.", "These states are calculated without spin–orbit coupling, which would split Pt 5d."], "values": {"filled_shells": {"Sc 3d": {"electrons_per_atom": 1.8, "centre_eV": -2.29, "lower_mark_eV": -4.7, "upper_mark_eV": -0.4}, "Pd 4d": {"electrons_per_atom": 9.3, "centre_eV": -3.94, "lower_mark_eV": -4.8, "upper_mark_eV": -3.0}, "Pt 5d": {"electrons_per_atom": 9.0, "centre_eV": -4.05, "lower_mark_eV": -5.0, "upper_mark_eV": -2.7}}, "states_at_the_fermi_level_per_eV_per_atom": 0.61, "mean_states_per_eV_per_atom_in_ranges_from_the_fermi_level": {"−1.5 to 0 eV": 0.5, "−0.3 to 0 eV": 0.47, "0 to 0.3 eV": 0.7, "0 to 1.5 eV": 1.3}, "shares_at_the_fermi_level_percent": {"Sc 3d": 62, "Pd 4d": 8, "Pt 5d": 5, "the rest": 25}, "states_at_the_fermi_level_per_eV_per_atom_of_its_element": {"Sc 3d": 0.66, "Pd 4d": 0.17, "Pt 5d": 0.21}}, "structure": {"cell": {"a": 4.601, "c": 22.52}, "sites": [["Sc", "6c", 0, 0, 0.1263], ["Sc", "6c", 0, 0, 0.3773], ["Pd", "6c", 0, 0, 0.2518], ["Pt", "3a", 0, 0, 0]], "relaxed_in": "r²SCAN", "starting_structure": "a calculated one from the Alexandria database"}, "ground_state": {"method": "r²SCAN", "program": "our DFT code", "energy_above_hull_meV_per_atom": 86, "magnetic_order": "none"}, "notes_on_the_results": {"notes": ["Within 1.5 eV of the Fermi level the density of states, per eV and atom and averaged over about 0.1 eV, is highest (1.89) at +1.20 eV. Within 1.5 eV of the Fermi level it is lowest (0.34) at −1.15 eV."]}, "run_times": {"this_property": ["Our DFT code, r²SCAN single point with density of states (7 atoms, 9×9×9 k-mesh, 17×17×17 k-mesh for the density of states): 14 s on 16 vCPUs (AMD EPYC)."]}}